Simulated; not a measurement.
{"formula": "RhP2", "space_group": "P2_1/c", "property": "point defect", "of": {"defect": "N on P's site", "site": ["P", "4e", 0.1656, 0.1226, 0.813]}, "method": {"name": "HSE06 supercell at one k-point, with the atoms held where r²SCAN left them after a search in PBEsol, and corrected for its size", "program": "VASP 6.6.1, with our DFT code for the band gap and the permittivities, our DFT code for the step to the valence-band top, and pydefect 0.10.1 for the correction", "known_error": "This sort of defect wasn't checked systematically, but donors' levels deeper than 0.1 eV were 0.3 eV from measured ones on average, and anion vacancies' 0.5 eV. Any check of this hybrid's levels against measurement, here or in the notes, used r²SCAN's step from the supercell's highest filled level to the valence-band top. None was repeated with the hybrid's own step, which is used here. That step is calculated in our DFT code, and is taken to be the same in VASP."}, "notes": ["An electron that might trap itself beside it wasn't sought. Only the nearest neighbours are listed, so longer bonds may be left out."], "caution": "Some of these results are doubtful; see the notes after them.", "values": {"host_band_gap_eV": 0.82, "stable_charges": [0], "further_charges_may_be_stable": true, "transition_levels": []}, "structure": {"cell": {"a": 5.766, "b": 5.81, "c": 5.858, "beta": 112.47}, "sites": [["Rh", "4e", 0.2278, 0.0016, 0.2105], ["P", "4e", 0.1656, 0.1226, 0.813], ["P", "4e", 0.3398, 0.6198, 0.1335]], "relaxed_in": "r²SCAN", "starting_structure": "a calculated one from the Materials Project"}, "ground_state": {"method": "r²SCAN", "program": "our DFT code", "energy_above_hull_meV_per_atom": 0, "magnetic_order": "none"}, "notes_on_the_results": {"notes": ["Charges from +2 to −2 were calculated, in a supercell of 72 atoms whose images lie 10.9 Å apart. There, at one mean-value k-point, away from Γ, VASP relaxed 15 defect structures with PBEsol, and then, with r²SCAN, the best at each charge that the defect held. A relaxation stops, often at its first step in the second functional, once it is predicted to gain under 4 meV more in the first or 8 meV in the second, and that gain is counted. One that runs out of steps may have up to 50 meV left. The size correction (after Kumagai and Oba) uses a static permittivity of 24 to 27 by axis. Of two sites it is on the one that is lowest at a charge of 0, by 0.14 eV in PBEsol. Its other charges were started only there, and on another site its levels may differ.", "VASP then ran HSE06 on three of the defect's structures and on the perfect cell, with the atoms held. Those are the states that were stable in r²SCAN or might become so, and the hybrid hasn't tested any other charge. The valence-band top is the perfect cell's highest level, moved by HSE06's own step from its k-point to the true top, and the gap of 0.8 eV is HSE06's by our DFT code. The step from the perfect cell's highest filled level to the valence-band top is 0.25 eV, by two HSE06 runs in our DFT code on r²SCAN's structures: the perfect supercell at its one k-point, and the crystal's own cell on a k-mesh. Having only one k-point shifts that level, usually downwards through the exact exchange, and counting the step from it cancels that error.", "A charge of −1 or −2 isn't counted, since its last carriers may belong to the host, and stay near the defect only in so small a cell. But it may be a real state of the defect.", "As the Fermi level rises through the gap, the defect's charge seems to go from 0 to −1, then −2. (0/−1) isn't settled, and came out 0.67 eV above the valence-band top and 0.15 eV below the conduction-band bottom. (−1/−2) isn't settled, and came out 0.73 eV above the valence-band top and 0.09 eV below the conduction-band bottom. No positive state was found to be stable in the gap.", "Counting from the valence-band top, the study from r²SCAN's energies, in the same gap, has no level in the gap.", "At a charge of 0, it has 1 P at 1.77 Å and 3 Rh at 2.21 to 2.37 Å, where P had 1 P at 2.22 Å and 3 Rh at 2.33 Å. At a charge of −1, with one unpaired electron and 63% of the atoms' spin on one N, two Rh and one P, it has 1 P at 1.73 Å and 3 Rh at 2.30 to 2.40 Å, where P had 1 P at 2.22 Å and 3 Rh at 2.33 Å. At a charge of −2, it has 1 P at 1.68 Å and 3 Rh at 2.34 to 2.43 Å, where P had 1 P at 2.22 Å and 3 Rh at 2.33 Å.", "That near the conduction-band bottom, and at so high a charge, (−1/−2) may not lie in the gap at all, given the error of the correction for the cell's size.", "The remaining notes are on the crystal's structure and ground state.", "In r²SCAN, a gap as narrow as this crystal's is often half the real one, or less."]}, "run_times": {"this_property": ["Our DFT code, r²SCAN single point (12 atoms, 48 k-points): 8 s on 4 vCPUs (AMD EPYC).", "Our DFT code, HSE06 single point with band energies (12 atoms, 90 k-points, bands at 7 k-points): 2.0 min on 16 vCPUs (AMD EPYC).", "Our DFT code, r²SCAN single point with band energies (12 atoms, 5×5×5 k-mesh, bands at 4 k-points): 10 s on 4 vCPUs (AMD EPYC).", "Our DFT code, r²SCAN DFPT Γ-point phonons, permittivity and Born charges with their ground state (12 atoms, 128 k-points, 520-point k-mesh for the density and further k-points of its own for the field's response): 2.2 min on 16 vCPUs (AMD EPYC).", "pydefect, finite-size charge corrections, 18 runs: 2 to 4 s each on 4 vCPUs (AMD EPYC), summing to 52 s.", "Our DFT code, HSE06 single point of the perfect supercell for the step to the valence-band top (72 atoms, 1 k-point): 66 s on 16 vCPUs (Intel Xeon).", "Our DFT code, HSE06 single point with band edges for the step to the valence-band top (12 atoms, 125 k-points): 69 s on 16 vCPUs (Intel Xeon).", "Its runs, timed or not, include those on the perfect crystal, and the semilocal search for the defect's structures."]}}